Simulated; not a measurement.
{"formula": "TlAgTe2", "space_group": "I-4m2", "property": "relaxed structure and ground state", "method": {"name": "r²SCAN0", "program": "dft", "in_general": "The crystal is relaxed with density functional theory in a plane-wave PAW code, using r²SCAN0, a hybrid of r²SCAN with a quarter of exact exchange, with spin. DFT starts from a learned potential's guess (PET-MAD or PET-OMat) where that lies near the starting structure, and from the starting structure too where the guess goes far. A few collinear magnetic orders are tried wherever a moment survives, and the relaxation keeps the starting symmetry unless such an order lowers it. All this is at 0 K, for perfectly ordered crystals, without zero-point energy, spin–orbit coupling, a Hubbard U or long-range dispersion forces. Here r²SCAN relaxes each crystal first and searches its magnetic orders. r²SCAN0 then relaxes it again on a coarser k-mesh, and its energy is corrected to the usual mesh by the change that r²SCAN shows between the two. In HSE06, where we tested it, that leaves an error of about 2 meV per atom in an insulator, and up to 20 in a metal. Where both functionals give a crystal no moments and a gap of over 0.15 eV, and r²SCAN shows that the coarser mesh displaces its structure, that is corrected in the same way."}, "notes": ["r²SCAN0 began from r²SCAN's result, and ran on a coarser k-mesh. Its energy is corrected to the usual mesh by the change that r²SCAN shows between the two, which in a metal leaves it uncertain by 5 to 20 meV per atom."], "caution": "Some of these results are doubtful; see the notes after them.", "values": {"volume_Å3_per_atom": 29.39, "density_g_per_cm3": 8.02, "formation_energy_eV_per_atom": -0.034, "band_gap_eV": 0.0, "magnetic_order": "none"}, "structure": {"cell": {"a": 3.524, "c": 18.925}, "sites": [["Tl", "2a", 0, 0, 0], ["Ag", "2c", 0, 0.5, 0.25], ["Te", "4e", 0, 0, 0.3653]], "relaxed_in": "r²SCAN0", "starting_structure": "a calculated one from the Materials Project", "before_relaxation": {"space_group": "I-4m2", "cell": {"a": 3.569, "c": 19.01}, "sites": [["Tl", "2a", 0, 0, 0], ["Ag", "2c", 0, 0.5, 0.25], ["Te", "4e", 0, 0, 0.3653]]}}, "notes_on_the_results": {"notes": ["Relaxed TlAgTe₂: space group I-4m2, 4 atoms in the primitive cell, 29.39 Å³ per atom, 8.02 g/cm³", "Neighbours: Tl has 4 Tl at 3.52 Å and 8 Te at 3.57 Å. Ag has 4 Te at 2.80 Å and 4 Ag at 3.52 Å. Te has 2 Ag at 2.80 Å (78° apart) and 4 Tl at 3.57 Å.", "Formation energy: −0.034 eV per atom, from hcp Tl (space group P6_3/mmc), fcc Ag (space group Fm-3m) and trigonal Te (space group P3_121).", "Magnetism: no moments. No lower state with moments came from a search in r²SCAN, or from a start with high spins in r²SCAN0.", "r²SCAN had relaxed the crystal to 29.95 Å³ per atom.", "Band gap (r²SCAN0): none, so it is a metal."], "on_the_method": {"caveats": ["This structure dates from 1964 and is doubtful: its published cell changes greatly when it is relaxed."]}}, "run_times": {"this_calculation": ["The learned potential PET-MAD, first guess at the structure, which DFT may not use (4 atoms): 10 s on 4 vCPUs (AMD EPYC).", "r²SCAN single point, 6 runs (4 atoms): from 5 s (256 k-points, light settings) to 24 s (2,048 k-points) on 4 vCPUs, summing to 84 s.", "r²SCAN relaxation (4 atoms, 324 k-points, 9 steps): 1.8 min on 4 vCPUs (Intel Xeon).", "r²SCAN relaxation (4 atoms, 2,048 k-points, 5 steps): 37 s on 16 vCPUs (AMD EPYC).", "r²SCAN0 single point, 4 runs (4 atoms, 243 k-points): from 36 s to 1.9 min (spin-polarised) on 16 vCPUs, summing to 5.4 min.", "PBEsol+U single point (4 atoms, 25 k-points, spin-polarised): 5 s on 4 vCPUs (Intel Xeon).", "r²SCAN0 relaxation (4 atoms, 243 k-points, 5 steps): 9.5 min on 16 vCPUs (Intel Xeon).", "Together these used 4.4 vCPU-hours."]}}